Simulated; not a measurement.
{"formula": "ErCuS2", "space_group": "Pnma", "property": "Bader charges", "method": {"name": "r²SCAN, with Bader's analysis of the density", "program": "our DFT code", "known_error": "In our tests on ten compounds of lanthanides with 4f in the core, our DFT code's charge on the lanthanide was 0.03 to 0.08 e higher than VASP's, and no other element's differed by more."}, "notes": ["A Bader charge is not an oxidation state: in a salt it's usually smaller, and in an alloy it also counts how the atoms share the space.", "Our own script averages the atoms' charges, and gives any maximum of the density on a bond between two like atoms of a non-metal or metalloid to those atoms.", "The remaining notes are on the crystal's structure and ground state.", "Er is calculated as trivalent, with its 4f electrons held in the core, so their moment and levels are left out. Its PAW file is pslibrary's, regenerated with an added f projector that was set by agreement with VASP.", "r²SCAN puts Cu's and Ag's filled d levels too high, so such a compound's gap is typically 0.6 to 1.1 eV too narrow, and can close."], "structure": {"cell": {"a": 13.279, "b": 3.911, "c": 6.214}, "sites": [["Er", "4c", 0.1341, 0.25, 0.0003], ["Cu", "4c", 0.4556, 0.25, 0.1216], ["S", "4c", 0.2956, 0.25, 0.2594], ["S", "4c", 0.4604, 0.25, 0.744]], "relaxed_in": "r²SCAN", "starting_structure": "a calculated one from the Materials Project"}, "values": {"mean_charges_e": {"Er": 1.96, "Cu": 0.49, "S": -1.22}, "mean_basin_volumes_Å3": {"Er": 14.7, "Cu": 13.3, "S": 26.4}}, "ground_state": {"method": "r²SCAN", "program": "our DFT code", "energy_above_hull_meV_per_atom": 0, "magnetic_order_without_4f_moments": "none"}, "notes_on_the_results": {"notes": ["The remaining notes are on the crystal's structure and ground state.", "The crystal's relaxation began in space group P2_12_12_1 with 16 atoms in the primitive cell, and ended within 0.03 Å of the higher symmetry of space group Pnma."]}, "run_times": {"this_property": ["Our DFT code, r²SCAN single point with Bader charges (16 atoms, 112 k-points): 55 s on 4 vCPUs (AMD EPYC)."]}}